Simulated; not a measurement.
{"formula": "PdAgAuSn2", "space_group": "P4/nmm", "property": "Mössbauer parameters", "of": {"nucleus": "197Au"}, "method": {"name": "r²SCAN", "program": "dft", "known_error": "Those of linear gold(I) were 11 to 38% too small, and those of square-planar gold(III) up to 1.9 mm/s off, most of all where the measured one is near zero."}, "notes": ["Spin–orbit coupling is left out, which can move the gradients at and beside Au and Sn. In our tests it moved some heavy elements' by next to nothing, and Bi's in Bi₂Se₃ by over half.", "The line was fitted to shifts from −1.47 to +2.45 mm/s, so one outside that range may be further off."], "values": {"sites": {"Au": {"isomer_shift_mm_per_s": null, "quadrupole_splitting_mm_per_s": -1.59, "Vzz_1e21_V_per_m2": -15.0, "asymmetry": 0, "Vzz_axis": "along c (towards a neighbouring Sn)"}}}, "structure": {"origin_choice": 2, "cell": {"a": 3.878, "c": 13.419}, "sites": [["Pd", "2c", 0.25, 0.25, 0.4274], ["Ag", "2a", 0.75, 0.25, 0], ["Au", "2c", 0.25, 0.25, 0.8373], ["Sn", "2c", 0.25, 0.25, 0.2184], ["Sn", "2c", 0.25, 0.25, 0.6268]], "relaxed_in": "r²SCAN", "starting_structure": "a calculated one from the Alexandria database"}, "ground_state": {"method": "r²SCAN", "program": "dft", "energy_above_hull_meV_per_atom": 115, "magnetic_order": "none"}, "notes_on_the_results": {"notes": ["The parameters are for atoms at rest. Velocities are for the γ ray of 77.3 keV. The splitting has the sign of eQVzz, for the ground level's tabulated quadrupole moment Q of +547 mb (Stone, IAEA, INDC(NDS)-0833, 2021).", "At Au the isomer shift comes out as +3.39 mm/s.", "By Löwdin's projections in the DFT code, Au's d orbitals hold 9.64 electrons, and dxy + dx²−y² − (dxz + dyz)/2 − dz² is −0.02, with z along the axis of Vzz. These counts move charge from anions to cations, so they compare only between sites with like neighbours, and to about 0.03 electron. A positive imbalance makes Vzz more positive, but uneven p orbitals, which aren't counted, often outweigh it.", "The isomer shift is against a source in Pt, from the density at the nucleus by a straight line that is fitted to the measured shifts of 12 sites. It misses those by nearly a fifth of their range, so the shift isn't given as a value."]}, "run_times": {"this_property": ["r²SCAN single point with electric field gradients (10 atoms, 1,936 k-points): 2.3 min on 4 vCPUs (Intel Xeon).", "r²SCAN single point with electric field gradients on a coarser k-mesh as a check (10 atoms, 972 k-points): 34 s on 4 vCPUs (Intel Xeon).", "r²SCAN single point (10 atoms, 486 k-points): 68 s on 4 vCPUs (Intel Xeon).", "Together these used 16 vCPU-minutes."]}}